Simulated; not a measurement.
{"formula": "Ru2TiGe", "space_group": "Fm-3m", "property": "surface energy and work function", "of": {"face": "(1 1 1)", "termination": "half a plane of Ti, with Ru at 0.87 Å beneath it as cut"}, "method": {"name": "r²SCAN on a slab", "program": "dft", "known_error": "In our r²SCAN tests, work functions were 0.2 eV too low on average and up to 0.7 (37 faces of 16 crystals), and five elements' mean surface energies within 21% of measurement; compounds' are untested."}, "notes": ["The surface stress is rough: in our test on one face of a metal, it went from 0.8 to 1.9 N/m with the mesh and the thickness.", "The cut leaves half of one plane on each side, and a face that ends in a whole plane can have very different values.", "The cut breaks 25.3 Ru–Ti (2.62 Å), 19.0 Ru–Ru (3.02 Å), 19.0 Ti–Ge (3.02 Å) and 12.7 Ru–Ge (2.62 Å) bonds per nm², for the two new faces together.", "The slab is bare and stoichiometric. A learned potential (PET-OMat) chose its cut and starting positions, from which r²SCAN relaxed it. A reconstruction may have been missed, and no other thickness was tried.", "The remaining notes are on the crystal's structure and ground state.", "In an intermetallic compound, boride, carbide or silicide of a transition metal, the gap in r²SCAN can be too wide as well as too narrow."], "structure": {"cell": {"a": 6.039}, "sites": [["Ru", "8c", 0.25, 0.25, 0.25], ["Ti", "4a", 0, 0, 0], ["Ge", "4b", 0.5, 0.5, 0.5]], "relaxed_in": "r²SCAN", "starting_structure": "a calculated one from the Materials Cloud three-dimensional crystals database, as copied in the data set Massive Atomic Diversity", "slab": {"atoms": 32, "thickness_A": 13.9, "surface_cell": {"a": 4.27, "b": 7.4, "gamma": 90.0}}}, "values": {"surface_energy_J_per_m2": 2.93, "work_function_eV": 3.33, "tensile_surface_stress_averaged_over_directions_N_per_m": 1.8, "outer_atoms_move_out_from_slab_middle_A": {"Ti": -0.23}}, "ground_state": {"method": "r²SCAN", "program": "dft", "energy_above_hull_meV_per_atom": 0, "magnetic_order": "none"}, "notes_on_the_results": {"notes": ["Another cut of this face gives 3.01 J/m², as the mean of its two sides.", "Another cut of this face gives 2.95 J/m², as the mean of its two sides."]}, "run_times": {"this_property": ["The learned potential PET-OMat, first guess at the structure, which DFT may not use (4 atoms): 14 s on 4 vCPUs (AMD EPYC).", "The learned potential PET-OMat, screening and relaxations of candidate slabs, 3 runs (at most 112 atoms): from 25 s (1 face) to 50 s (8 faces) on 16 vCPUs, summing to 1.7 min.", "r²SCAN relaxation in a fixed cell (28 atoms, 54 k-points, cell with vacuum, 4 steps): 4 s on one H100 GPU.", "r²SCAN relaxation in a fixed cell, 5 runs (cell with vacuum): from 17 s (16 atoms, 81 k-points, 5 steps) to 75 s (32 atoms, 45 k-points, 6 steps) on 16 vCPUs, summing to 3.6 min.", "r²SCAN single point, 6 runs: from 18 s (20 atoms, 169 k-points, cell with vacuum) to 2.3 min (32 atoms, 104 k-points, cell with vacuum) on 16 vCPUs (AMD EPYC), summing to 5.3 min.", "r²SCAN single point, 5 runs: from 28 s (4 atoms, 3,211 k-points) to 65 s (16 atoms, 169 k-points, cell with vacuum) on 4 vCPUs, summing to 3.4 min.", "Together these used 3.1 vCPU-hours and 4 s of an H100.", "These runs were for 6 cuts of its faces together."]}}